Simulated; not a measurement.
{"formula": "NaPb2LaBr8", "space_group": "P2/m", "property": "refractive index and optical absorption", "method": {"name": "r²SCAN+rVV10 by independent particles, moved to HSE06's gap, without excitons, local fields, phonons or spin–orbit coupling", "program": "dft", "known_error": "In our tests on 54 crystals with direct gaps over 1.2 eV, it missed the refractive index measured below the gap by 3% on average, while Abbe numbers were about a quarter too high, and absorption near the edge was often only half the measured."}, "notes": ["If p, d or f levels of Pb form a band edge, spin–orbit coupling mixes them, which can brighten a weak or forbidden transition, though not one that parity forbids, and can shrink the spread between polarisations. r²SCAN+rVV10 misplaces the f levels of La, so the transitions from or to them are unreliable.", "The onsets share the error of HSE06's gap. In our tests on ten halides of Tl or Pb, HSE06 without spin–orbit coupling missed the measured gap by 0.3 eV on average, either way.", "In our tests on five halides of Tl or Pb, HSE06's gap with the coupling was 0.4 to 1.0 eV narrower than the measured one.", "Coordinates of k are in the reciprocal axes of the conventional cell.", "The remaining notes are on the crystal's structure and ground state.", "Without spin–orbit coupling, the gap in r²SCAN+rVV10 of a halide of Tl or Pb is typically about 10% too narrow.", "With spin–orbit coupling a gap in r²SCAN+rVV10 is usually too narrow, so it needn't be nearer the real one than the gap without."], "caution": "Some of these results are doubtful; see the notes after them.", "structure": {"cell": {"a": 6.716, "b": 8.85, "c": 7.096, "beta": 90.36}, "sites": [["Na", "1a", 0, 0, 0], ["Pb", "2l", 0.5, 0.238, 0.5], ["La", "1b", 0, 0.5, 0], ["Br", "2m", 0.2456, 0, 0.6551], ["Br", "2n", 0.238, 0.5, 0.6523], ["Br", "4o", 0.2475, 0.2511, 0.1451]], "relaxed_in": "r²SCAN+rVV10", "starting_structure": "a calculated one from the Alexandria database"}, "values": {"refractive_index_at_long_wavelengths": 2.0, "electronic_permittivity": 4.01, "refractive_index_at_589_nm": 2.08, "refractive_index_at_589_nm_by_polarisation": {"at 37° from c": 2.06, "at 37° from a": 2.08, "along b": 2.1}, "birefringence_at_long_wavelengths": 0.034, "birefringence_at_589_nm": 0.037, "abbe_number": 18, "onset_of_direct_absorption_at_1_per_μm_eV": 4.15, "onset_above_band_gap_eV": 0.13, "onset_of_direct_absorption_at_10_per_μm_eV": 4.38, "direct_absorption_at_589_nm_per_μm": 0, "efficiency_of_an_ideal_solar_cell_0.5_μm_thick_by_direct_absorption_percent": 0.0}, "ground_state": {"method": "r²SCAN+rVV10", "program": "dft", "energy_above_hull_meV_per_atom": 65, "magnetic_order": "none"}, "notes_on_the_results": {"notes": ["Every transition is moved up by 0.47 eV, which makes the least direct gap 4.04 eV, as in HSE06. That is also its band gap, to within 0.02 eV.", "The transition across r²SCAN+rVV10's least direct gap, at the zone-boundary point k = (0.5, 0, 0), is forbidden or nearly so: its Kane energy 2|p|²/m is under 0.01 eV. The first transition at that point whose mean Kane energy is 1 eV or more lies 0.56 eV higher.", "Some polarisation reaches 1 per μm at 4.13 eV, and at 4.32 eV all of them do, a spread of 0.19 eV. The first polarisation lies at 40° from a and the last along b, 90° apart.", "Up to 11 eV, the mean ε₂, smoothed by 0.1 eV, has a peak of 7.7 at 5.9 eV.", "Spin–orbit coupling, which is left out, narrows the least direct gap by 0.71 eV, and may move the onsets by as much."]}, "run_times": {"this_property": ["HSE06 single point with band energies (12 atoms, 16 k-points, bands at 7 k-points): 15 s on 16 vCPUs (Intel Xeon).", "r²SCAN+rVV10 single point with independent-particle optics (12 atoms, 48 k-points, 24-point k-mesh for the optics, 136 bands, k·p interpolation between the k-points): 1.8 min on 4 vCPUs (Intel Xeon).", "r²SCAN+rVV10 single point with independent-particle optics (12 atoms, 48 k-points, 1 k-point for the optics, 46 empty bands): 52 s on 4 vCPUs (Intel Xeon).", "Together these used 15 vCPU-minutes."]}}